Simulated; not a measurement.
{"formula": "FeO", "space_group": "P2_1/m", "property": "relaxed structure and ground state", "method": {"name": "rev-vdW-DF2", "program": "VASP 6.6.1", "in_general": "The crystal is relaxed with density functional theory in VASP, a plane-wave PAW code, using rev-vdW-DF2, a nonlocal van der Waals functional, with spin. DFT starts from a learned potential's guess (PET-MAD or PET-OMat) where that lies near the starting structure, and from the starting structure too where the guess goes far. A few collinear magnetic orders are tried wherever a moment survives, and the relaxation keeps the starting symmetry unless such an order lowers it. All this is at 0 K, for perfectly ordered crystals, without zero-point energy, spin–orbit coupling or a Hubbard U. VASP gives the energies, forces and stresses, and our own optimiser moves the atoms and the cell, with the stress corrected for the finite cutoff.", "caveats": ["This functional's exchange is a GGA's, which makes a magnetic insulator's gap far too narrow, or closes it. In our test rev-vdW-DF2 gave NiCl₂ 1.0 eV, where HSE06 gave 4.2.", "The ground state's runs didn't search the filling of the open d or f shell, so a state of lower energy, perhaps with a gap, may have been missed.", "Real wüstite lacks some of its Fe. This is ideal FeO, starting from the slightly rhombohedral cell that was measured at 10 K."]}, "notes": ["This functional's exchange is a GGA's, which makes a magnetic insulator's gap far too narrow, or closes it. In our test rev-vdW-DF2 gave NiCl₂ 1.0 eV, where HSE06 gave 4.2."], "values": {"volume_Å3_per_atom": 9.61, "density_g_per_cm3": 6.21, "formation_energy_eV_per_atom": -1.006, "band_gap_eV": 0.0, "magnetic_order": "antiferromagnetic", "net_spin_moment_μB_per_formula_unit": 0.0, "largest_atomic_spin_moment_μB": 3.32}, "structure": {"cell": {"a": 2.963, "b": 2.962, "c": 4.38, "beta": 90.39}, "sites": [["Fe", "2e", 0.2472, 0.25, 0.2176], ["O", "2e", 0.252, 0.25, 0.7241]], "relaxed_in": "rev-vdW-DF2", "starting_structure": "a measured one from the Crystallography Open Database", "before_relaxation": {"space_group": "R-3m", "cell": {"a": 3.037, "c": 7.553}, "sites": [["Fe", "3a", 0, 0, 0], ["O", "3b", 0, 0, 0.5]]}}, "measured": ["Measured at 10 K, in space group R-3m: a = 3.037 Å and c = 7.553 Å (Fjellvåg et al., American Mineralogist 87, 347, 2002; COD 9002669). The relaxed volume is 4.4% smaller. The relaxed crystal is less symmetric than the measured one: its cell's shape differs by strains of up to 3.0%, and its atoms are displaced by up to 0.14 Å. The measured crystal has half as many atoms in its primitive cell."], "notes_on_the_results": {"notes": ["Relaxed FeO: space group P2_1/m, which is within 0.1 Å of space group P4/nmm, 4 atoms in the primitive cell, 9.61 Å³ per atom, 6.21 g/cm³", "The crystal began in space group R-3m with 2 atoms in the primitive cell, and lost some of that symmetry.", "Neighbours: Fe has 6 O (4 at 2.11, 1 at 2.16 and 1 at 2.22 Å) and 4 Fe (2 at 2.82 and 2 at 2.85 Å) [FeO₆ octahedron, angles 83 to 97°]. O has 6 Fe (4 at 2.11, 1 at 2.16 and 1 at 2.22 Å).", "Formation energy: −1.006 eV per atom, from ferromagnetic bcc Fe (space group Im-3m) and O₂ molecules.", "Magnetism: antiferromagnetic, with no net moment. Spins are parallel out to 2.96 Å, and opposed in all of the Fe–Fe pairs at 3.24 Å and in none at 4.19 Å. The spins form (001) layers 1.9 to 2.5 Å apart, two up and two down. The pairs that O bridges at over 140° are Fe–O–Fe at 4.19 Å (166°), all parallel; and Fe–O–Fe at 4.38 Å (179°), all opposed. The moments within atomic spheres, whose radii are about 0.4 of each atom's shortest bond and so grow with it, are Fe ±3.32, O ±0.24 μB.", "This is the lowest state found from seven collinear starts. On the structure to which parallel spins first relaxed, rougher runs with fewer k-points give the states these energies in meV per Fe, by the share of Fe–Fe pairs that are opposed: 1/4 at 3.03 Å and half at 4.28 Å, −6.1; parallel, 0; this order (1/3 at 3.03 Å and 1/3 at 4.28 Å), +23; half at 3.03 Å and all at 4.28 Å, +27. With each relaxed and with the full k-points, this state lies 45 meV per Fe below parallel spins. The order that is lowest in the list was relaxed too, and ended clearly higher. The list leaves out further states, from +157 up.", "This order ends lower than in the list, after a relaxation that strains the crystal by up to 2.3% and shifts atoms by up to 0.14 Å.", "Parallel spins gain 23 meV per Fe by a distortion that changes the crystal's symmetry, to which an opposed order led, and the comparison allows for that.", "Band gap (rev-vdW-DF2): none, so it is a metal. The density of states at the Fermi level, averaged over about 0.1 eV, is 0.49 per eV per atom."]}, "run_times": {"this_calculation": ["VASP, rev-vdW-DF2 single point, 13 runs: from 8 s (2 atoms, 9×9×9 k-mesh, light settings) to 3.6 min (8 atoms, 540 k-points, spin-polarised) on 16 vCPUs, summing to 11 min.", "The learned potential PET-OMat, finite-difference Hessian to precondition DFT's relaxation, 9 runs: from 5 s (2 atoms) to 10 s (4 atoms) on 4 vCPUs (AMD EPYC), summing to 77 s.", "VASP, rev-vdW-DF2 relaxation, 9 runs (spin-polarised): from 76 s (2 atoms, 5,488 k-points, 3 steps) to 43 min (8 atoms, 240 k-points, 15 steps) on 16 vCPUs, summing to 1.9 h.", "VASP, rev-vdW-DF2 single point with band energies (8 atoms, 540 k-points, bands at 388 k-points, spin-polarised): 11 min on 16 vCPUs (AMD EPYC).", "Together these used 37 vCPU-hours."]}}